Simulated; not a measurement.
{"formula": "SrCdGe", "space_group": "Pnma", "property": "Seebeck coefficient against doping and temperature", "of": {"carriers": "electrons"}, "method": {"name": "Boltzmann equation at a constant relaxation time, on r²SCAN's bands with spin–orbit coupling", "program": "The DFT code and BoltzTraP2 26.3.1", "known_error": "In our tests on six undoped semimetals at 300 K, it had the wrong sign in four, and missed the measured coefficients by 9 to 177 μV/K. In later tests with the DFT code on ScAs and WSi₂, whose bands overlap by over 1 eV, it had the right signs, and missed their small coefficients by up to 7 μV/K. Our only test on a doped crystal whose bands overlap by over 0.1 eV in r²SCAN was Cu₃SbSe₄, which is really a semiconductor, and there it missed measured coefficients by up to 340 μV/K. Our checks add no k-points between the lines that a note describes, so a value can occasionally be off by several times what they show, above all where many bands cross near an edge, as in a supercell."}, "notes": ["Each mass is that of one parabolic band with as many electrons and the same conductivity or Seebeck coefficient. Those are of the electrons alone, and count the undoped crystal's own among them.", "The values without an axis are for grains of all orientations side by side.", "While one sign of carrier conducts, the coefficient depends on how the relaxation time changes with energy, and not on its length. The second set of values has scattering in proportion to the density of states, which in doped crystals missed measurements by more, nearly always falling short, and sometimes had the wrong sign. Among undoped semimetals it had the measured sign in CoSi, NbP, NbAs, TaAs and ScAs, but on r²SCAN's bands not in Fe₂VAl.", "Doping only moves the Fermi level in the static crystal's bands, which is crude at 10²¹ per cm³. Phonon drag and polarons are left out, and whether the crystal can be so doped or so heated isn't calculated."], "caution": "Some of these results are doubtful; see the notes after them.", "structure": {"cell": {"a": 7.851, "b": 4.645, "c": 8.429}, "sites": [["Sr", "4c", 0.0114, 0.25, 0.1918], ["Cd", "4c", 0.1582, 0.25, 0.5711], ["Ge", "4c", 0.2801, 0.25, 0.8948]], "relaxed_in": "r²SCAN", "starting_structure": "a calculated one from the Materials Project"}, "values": {"net_doping_per_cm3": [1e+18, 1e+19, 1e+20, 1e+21], "seebeck_coefficient_microvolt_per_K": {"300 K": [-24, -25, -34, -42], "600 K": [-31, -32, -48, -71], "900 K": [-35, -37, -51, -88]}, "seebeck_coefficient_with_scattering_by_density_of_states_microvolt_per_K": {"300 K": [21, 20, 5, -24], "600 K": [25, 24, 14, -32], "900 K": [21, 20, 15, -28]}, "seebeck_coefficient_by_axis_microvolt_per_K": {"a": {"300 K": [10, 10, 4, -41], "600 K": [16, 15, 3, -66], "900 K": [19, 18, 5, -75]}, "b": {"300 K": [-35, -36, -43, -46], "600 K": [-48, -49, -65, -78], "900 K": [-51, -53, -69, -97]}, "c": {"300 K": [null, null, null, -38], "600 K": [null, null, null, -67], "900 K": [-45, -46, -59, -84]}}, "conductivity_over_relaxation_time_1e18_per_ohm_m_s": {"300 K": [21, 22, 24, 64], "600 K": [26, 26, 28, 63], "900 K": [32, 32, 33, 63]}, "conductivity_over_relaxation_time_by_axis_1e18_per_ohm_m_s": {"a": {"300 K": [13, 13, 13, 22], "600 K": [15, 15, 15, 23], "900 K": [18, 18, 18, 24]}, "b": {"300 K": [22, 22, 25, 75], "600 K": [26, 26, 29, 75], "900 K": [34, 34, 36, 75]}, "c": {"300 K": [null, null, null, 95], "600 K": [null, null, null, 92], "900 K": [45, 45, 47, 91]}}, "undoped_seebeck_coefficient_microvolt_per_K": {"300 K": -24, "600 K": -31, "900 K": -35}, "undoped_seebeck_coefficient_with_scattering_by_density_of_states_microvolt_per_K": {"300 K": 22, "600 K": 25, "900 K": 21}, "undoped_seebeck_coefficient_by_axis_microvolt_per_K": {"a": {"300 K": 10, "600 K": 17, "900 K": 19}, "b": {"300 K": -35, "600 K": -47, "900 K": -51}, "c": {"300 K": null, "600 K": null, "900 K": -45}}, "undoped_conductivity_over_relaxation_time_1e18_per_ohm_m_s": {"300 K": 21, "600 K": 26, "900 K": 32}, "undoped_conductivity_over_relaxation_time_by_axis_1e18_per_ohm_m_s": {"a": {"300 K": 13, "600 K": 15, "900 K": 18}, "b": {"300 K": 22, "600 K": 26, "900 K": 34}, "c": {"300 K": null, "600 K": null, "900 K": 45}}, "undoped_carriers_of_each_sign_per_cm3": {"300 K": 1.2e+20, "600 K": 1.7e+20, "900 K": 2.4e+20}, "fermi_level_above_the_conduction_band_bottom_eV": {"300 K": [0.16, 0.16, 0.18, 0.35], "600 K": [0.14, 0.15, 0.17, 0.34], "900 K": [0.13, 0.13, 0.15, 0.32]}, "conductivity_mass_in_electron_masses": {"300 K": [0.28, 0.28, 0.31, 0.44], "600 K": [0.33, 0.34, 0.35, 0.46], "900 K": [0.39, 0.39, 0.4, 0.48]}, "seebeck_mass_in_electron_masses": {"300 K": [0.8, 0.82, 0.93, 1.4], "600 K": [0.98, 0.99, 1.1, 1.4], "900 K": [1.1, 1.1, 1.2, 1.3]}, "highest_power_factor_over_relaxation_time_1e10_W_per_m_K2_s": {"300 K": 11, "600 K": 32, "900 K": 49}, "doping_at_that_power_factor_per_cm3": {"300 K": 8e+20, "600 K": 1e+21, "900 K": 1e+21}, "seebeck_coefficient_at_that_power_factor_microvolt_per_K": {"300 K": -46, "600 K": -71, "900 K": -88}, "overlap_of_these_bands_eV": 0.27}, "ground_state": {"method": "r²SCAN", "program": "dft", "energy_above_hull_meV_per_atom": 0, "magnetic_order": "none"}, "notes_on_the_results": {"notes": ["The undoped crystal's own electrons and holes change the coefficient by 10 μV/K or more up to 10²⁰ per cm³ at 300 K, up to 10²⁰ at 600 K and up to 10²¹ at 900 K, and the second set's often at heavier doping and lower temperature too. Those values hang on the overlap, and on giving electrons and holes the same relaxation time. r²SCAN can close a real gap. HSE06 gives these bands no gap.", "The bands have an overlap of 0.27 eV, against an overlap of 0.27 eV without spin–orbit coupling. A narrow gap or an overlap can change much with the method, and these results with it.", "Within 0.3 eV of their bottom, the conduction bands have minima at a point near k = (0.35, 0, 0) (2 valleys), at the zone-boundary point k = (0, 0.5, 0.5) (one valley, shared by 2 bands, 0.10 eV higher) and at a point near k = (0.06, 0, 0) (2 valleys, 0.19 eV higher). Here k is in the reciprocal axes of the conventional cell. Valleys with a barrier of under 15 meV between them count as one. Where two bands cross, the interpolation can make the crossing look like a valley.", "The sums count the calculated bands' states within 1.2 eV of the band edges, with BoltzTraP2's limit on the Fermi function's argument (fd._FD_XMAX) set to 60. For the second set, our script finds the mean squared velocity at each energy in bins of 0.005 meV, on up to eight randomly shifted k-meshes.", "BoltzTraP2 interpolated the bands from 2,244 k-points that symmetry leaves distinct, and misses further points near the edges by about 3 meV. The crystal's lattice planes lie up to 8.4 Å apart, so each k-point near a band edge was put on a line of 16 across the zone, at right angles to those planes. As a check, the sums were repeated with lines of half as many, and with a Fourier series that is smoother from one line to the next, and on a coarser mesh of the interpolated bands, each time with other random shifts. That changes the given tables of Seebeck coefficients and conductivities by 5% or less, with a coefficient's size taken as at least 86 μV/K and at most 500. Any that it changes by over 5%, or doesn't give, is null, as is an axis's coefficient wherever its conductivity is. So is any mass or power factor that rests on one, or itself changes by over 10%, or whose best doping isn't settled.", "If the real crystal has a gap, even HSE06 may leave it too narrow or closed, since the structure was relaxed without one, which can move the bonds that set it.", "The undoped values hang on the overlap, and the coefficient above all on the assumption that electrons and holes have the same relaxation time. At 300, 600 and 900 K the two sets disagree even in its sign, so the bands alone don't settle it.", "The highest power factor is sought among the dopings of 10¹⁷ to 10²¹ per cm³ that give the coefficient the carriers' own sign, and leave the Fermi level within 0.5 eV of the overlap. At 600 and 900 K it is still rising at one of those limits. At 300, 600 and 900 K its coefficient is under 100 μV/K in size, so the carriers' own conduction of heat would leave a poor thermoelectric."]}, "run_times": {"this_property": ["r²SCAN+SOC single point with band energies, 6 runs (12 atoms, 168 k-points): from 55 s (bands at 35 k-points) to 84 s (bands at 146 k-points) on 16 vCPUs, summing to 6.9 min.", "r²SCAN+SOC single point with band energies, 8 runs (12 atoms, 168 k-points): from 88 s (bands at 200 k-points) to 11 min (bands at 201 k-points) on 16 vCPUs (Intel Xeon), summing to 39 min.", "BoltzTraP2, band interpolation and Boltzmann transport, 4 runs (12 atoms, 12 bands): from 34 s to 1.9 min (both of those: 2,244 irreducible k-points) on 4 vCPUs (AMD EPYC), summing to 4.5 min.", "BoltzTraP2, band interpolation and search for valleys (12 atoms, 12 bands, 649 irreducible k-points): 16 s on 4 vCPUs (AMD EPYC).", "Together these used 12 vCPU-hours."]}}